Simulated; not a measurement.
{"formula": "Na8Si7O18", "space_group": "R-3m", "property": "point defect", "of": {"defect": "Si vacancy", "site": ["Si", "3a", 0, 0, 0]}, "method": {"name": "r²SCAN supercell at one k-point, searched from several starting structures in PBEsol, corrected for its size, and set against HSE06's band edges", "program": "VASP 6.6.1, with our DFT code for the band edges and the permittivity, and pydefect 0.10.1 for the correction"}, "notes": ["Each charge's spin was chosen at a k-point that splits degenerate levels, and in PBEsol unless another came close there, so a higher one may be the true one.", "The remaining notes are on the crystal's structure and ground state.", "The measured crystal that matches it was made under high pressure, and may be only metastable at normal pressure.", "The gap in r²SCAN is typically 20 to 30% too narrow, by our tests."], "caution": "Some of these results are doubtful; see the notes after them.", "structure": {"cell": {"a": 9.896, "c": 12.995}, "sites": [["Na", "6c", 0, 0, 0.2349], ["Na", "9d", 0.5, 0, 0.5], ["Na", "9e", 0.5, 0, 0], ["Si", "3a", 0, 0, 0], ["Si", "18h", 0.1557, 0.8443, 0.5724], ["O", "18g", 0.2655, 0, 0.5], ["O", "18h", 0.0834, 0.9166, 0.0854], ["O", "18h", 0.1105, 0.8895, 0.6775]], "relaxed_in": "r²SCAN", "starting_structure": "a measured one from the Crystallography Open Database"}, "values": {"stable_charges": null, "transition_levels": null, "formation_energy_with_fermi_level_at_valence_band_top_eV": null, "formation_energy_with_fermi_level_in_mid_gap_eV": null}, "ground_state": {"method": "r²SCAN", "program": "our DFT code", "energy_above_hull_meV_per_atom": 30, "magnetic_order": "none"}, "notes_on_the_results": {"notes": ["Charges from +2 to −4 were calculated, in a supercell of 66 atoms whose images lie 9.9 Å apart. There, at one mean-value k-point, away from Γ, VASP relaxed 34 defect structures with PBEsol, and then, with r²SCAN, the best at each charge that the defect held. A relaxation stops, often at its first step in the second functional, once it is predicted to gain under 4 meV more in the first or 8 meV in the second, and that gain is counted. One that runs out of steps may have up to 50 meV left. The size correction (after Kumagai and Oba) uses a static permittivity of 6.4 to 8.5 by axis. Of two sites it is on the one that is lowest at a charge of −4, by 0.76 eV in PBEsol. Its other charges were started only there, and on another site its levels may differ.", "The band edges are HSE06's, by our DFT code, 6.5 eV apart. Aligned by the mean electrostatic potential, HSE06's valence-band top lies 0.85 eV below r²SCAN's, and its conduction-band bottom 0.23 eV above r²SCAN's, whose gap is 5.42 eV with the supercell's settings. Unless it is said below, a deep level stays put while those edges move, so its depth changes by that edge's shift.", "The defect's levels aren't settled, since at a charge of 0, −1 and −2 the whole cell rearranged. Started from the same rearrangement, the perfect supercell falls by 0.13 eV in PBEsol, so at the search's rough settings the crystal itself isn't stable.", "The study goes on without counting those runs of the defect, so none of the numbers below is settled. Started from the distortion around one of the defect's states, the perfect supercell falls by 0.12 eV in PBEsol, and each state's energy may hold a gain of that kind. As the Fermi level rises through the gap, the defect's charge goes from +2 to +1, then 0, then −1, then −2, then −3, then −4. (+2/+1) lies 0.72 eV above the valence-band top and 5.78 eV below the conduction-band bottom. (+1/0) lies 1.22 eV above the valence-band top and 5.28 eV below the conduction-band bottom. (0/−1) lies 1.43 eV above the valence-band top and 5.07 eV below the conduction-band bottom. (−1/−2) lies 2.40 eV above the valence-band top and 4.10 eV below the conduction-band bottom. (−2/−3) lies 3.02 eV above the valence-band top and 3.48 eV below the conduction-band bottom. (−3/−4) lies 3.70 eV above the valence-band top and 2.81 eV below the conduction-band bottom.", "At a charge of −4, its 6 nearest O (at first 1.81 Å away) move about 0.25 Å outwards. At a charge of −3, with one unpaired electron and 81% of the atoms' spin on six O, its 6 nearest O (at first 1.81 Å away) move about 0.25 Å outwards. At a charge of −2, with two unpaired electrons and 80% of the atoms' spin on six O, its 6 nearest O (at first 1.81 Å away) move about 0.25 Å outwards. At a charge of −1, with three unpaired electrons and 79% of the atoms' spin on six O, its 6 nearest O (at first 1.81 Å away) move by 0.1 to 0.4 Å outwards. At a charge of 0, with four unpaired electrons and 80% of the atoms' spin on six O, its 6 nearest O (at first 1.81 Å away) move about 0.2 Å outwards.", "Formation energy, not settled: 6.87 eV with the Fermi level in mid-gap (7.84 eV at the valence-band top and −5.68 eV at the conduction-band bottom), under the conditions of growth that favour the defect most, with a chemical potential, counted from the element at 0 K, of −7.02 eV for Si, in equilibrium with O₂ gas at 1000 K and 1 bar, solid Na₂Si₂O₅ from the Materials Project and solid Na₂SiO₃ from the Materials Project. Under the conditions that favour it least, it costs 7.02 eV more. Where the energy is below zero, the defect would form until it had moved the Fermi level. These energies put the crystal 30 meV per atom above its competing phases of other formulas, so it is taken as level with them, which narrows the chemical potentials' range or fixes them.", "At a charge of −2 the defect can capture an electron from the conduction-band bottom, which frees 3.48 eV. Its luminescence isn't settled, since its levels aren't, so these numbers are only for information. The atoms then move, by 0.8 amu^½ Å in mass-weighted distance, and give 0.61 eV to phonons, so the emission peaks at 2.87 eV. Of that relaxation, 0.44 eV is the correction for the cell's size, mostly for the ions' polarisation beyond it. The motion and its forces are only those within the cell. By the forces that set off that motion, the phonons' mean energy is 103 meV, and so the Huang–Rhys factor is 5.9. That makes the band 0.59 eV wide at half its height in the cold, and 0.60 eV at 300 K. The two states' parabolas cross 3.4 eV up, which is the classical barrier to capture without light. Any error in HSE06's gap passes into these energies.", "At a charge of 0, −1 and −2 at least one starting structure didn't settle, or rearranged the whole cell, and is left out. At a charge of −2 or above, the vacancy's holes can bond the anions around it in many ways. So further starting structures brought those anions together, or moved one towards the empty site. The most promising new structures, if any, were also relaxed in r²SCAN, and count where it finds them clearly lower. A still lower one isn't ruled out. Not every starting structure settled in the search for a distortion that traps a hole at a charge of −4, so a lower state at a charge of −3 may have been missed.", "These further numbers aren't settled. States at a charge of 0, −1 and −2 aren't counted, since the whole cell rearranged. If they are counted, then by r²SCAN's own states, at +2, +1, 0, −1, −2, −3 and −4, (+1/−1) lies 1.15 eV above the valence-band top, (−1/−2) lies 2.31 eV above the valence-band top, (−2/−3) lies 3.04 eV below the conduction-band bottom and the uncounted state at a charge of 0 misses being stable by 0.45 eV. A rearranged cell's energy may include the 0.13 eV that the perfect supercell gains too. The formation energy in mid-gap is then 6.66 eV, under the conditions of growth that favour the defect most."], "on_the_method": {"known_error": "This sort of defect wasn't checked systematically, but donors' levels deeper than 0.1 eV were 0.4 eV from measured ones on average, and anion vacancies' 0.6 eV; formation energies were 0.5 eV off for Schottky and Frenkel pairs, nearly all in halides, and a like calculation of neutral oxygen vacancies was 0.8 eV off."}}, "run_times": {"this_property": ["Our DFT code, r²SCAN single point (33 atoms, 32 k-points): 37 s on 4 vCPUs (Intel Xeon).", "Our DFT code, HSE06 single point with band energies (33 atoms, 3×3×3 k-mesh, bands at 3 k-points): 2.0 min on 16 vCPUs (Intel Xeon).", "Our DFT code, r²SCAN single point with band energies (33 atoms, 54 k-points, bands at 4 k-points): 28 s on 4 vCPUs (Intel Xeon).", "Our DFT code, r²SCAN DFPT Γ-point phonons, permittivity and Born charges with their ground state (33 atoms, 32 k-points, further k-points of its own for the field's response): 1.7 min on 16 vCPUs (Intel Xeon).", "pydefect, finite-size charge corrections, 42 runs: 1 to 4 s each on 4 vCPUs, summing to 95 s.", "Its runs, timed or not, include those on the perfect crystal, and any on an element, but not those behind its hull of competing phases."]}}